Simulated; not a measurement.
{"formula": "CdSnAs2", "space_group": "I-42d", "property": "dilute substitutional solute", "of": {"solute": "S"}, "method": {"name": "r²SCAN+rVV10 supercell, relaxed in a fixed cell and corrected for its strain", "program": "dft", "known_error": "In pure non-magnetic metals, plain r²SCAN missed 22 measured heats of solution by 0.13 eV on average and up to 0.5, 32 changes of volume by 0.6 Å³ and up to 3.8, with transition metals' the worst, and 18 bindings with a vacancy by 0.07 eV and up to 0.2, and all three heats at saturation were 0.3 to 0.7 eV too high; no compound was checked."}, "notes": ["One atom of S took the place of one of As or Cd or Sn in a supercell of 48 atoms that repeats every 11.4 Å, and the atoms were relaxed in the fixed cell. Each of three unlike sites was calculated.", "The values leave out spin–orbit coupling."], "caution": "Some of these results are doubtful; see the notes after them.", "structure": {"cell": {"a": 6.116, "c": 11.964}, "sites": [["Cd", "4a", 0, 0, 0], ["Sn", "4b", 0, 0, 0.5], ["As", "8d", 0.2541, 0.25, 0.125]], "relaxed_in": "r²SCAN+rVV10", "starting_structure": "a calculated one from the Materials Project"}, "values": {"heat_of_solution_from_its_element_eV": null, "heat_of_solution_at_saturation_eV": null, "change_of_volume_Å3_per_solute_atom": null}, "ground_state": {"method": "r²SCAN+rVV10", "program": "dft", "energy_above_hull_meV_per_atom": 0, "magnetic_order": "none"}, "notes_on_the_results": {"notes": ["With the S on As, a check fails. It seems to shift the Fermi level of so small a supercell, which can make its energy far too high. So the numbers below are only as calculated, and none counts as a value.", "Its heat of solution on As is −0.29 eV, counted from orthorhombic S₈ (space group Fddd), so dissolving it gives off heat. That is for the growth of the host that favours the solute most, with a chemical potential, counted from the element at 0 K, of −0.35 eV for As, in equilibrium with elemental Sn and solid Cd₃As₂ from the Materials Project. The heat would be 1.60 eV on Cd and 2.31 eV on Sn, in the growth that favours each. So those differences needn't be site preferences. The S prefers the site of As to that of Cd by 2.39 eV where the host is grown poorest in As, the site of As to that of Cd by 1.57 eV where it is poorest in Cd, and the site of As to that of Cd by 1.66 eV where it is poorest in Sn. At saturation the heat on As is 1.09 eV, with chemical potentials, counted from the elements at 0 K, of −1.06 eV for S and −0.03 eV for As, in equilibrium with solid SnAs from the Materials Project and solid CdS from the Materials Project. The higher the heat at saturation, the less dissolves.", "With the S on As, relaxing moves the nearest atoms: 2 Sn by 0.05 Å outwards; 2 Cd by 0.03 Å inwards. The S ends 0.10 Å off the site, and as nearest neighbours has 2 Sn at 2.61 Å and 2 Cd at 2.68 Å. By the cell's stress and the host's bulk modulus, each atom of S would swell the crystal by 3.4 Å³, or 12% of a mean atom's volume. This state has no moments, and no run started with one on the solute.", "On Cd the S would change the volume by −3.7 Å³, ends 1.04 Å off the site, and has 2 As at 2.29 Å. On Sn it would change the volume by −4.7 Å³, and has 4 As at 2.55 Å.", "No site between the atoms was calculated. Each cell was relaxed again after the S had been pushed 0.3 Å off its place, so that no symmetry could hold it. That gained no more than 0.02 eV. A lower form may still have been missed. Zero-point motion and the entropy of vibrations are left out.", "Only the neutral solute was calculated. The host's bands only touch or overlap slightly, so the real crystal may have a gap, and a charged solute may then cost less.", "The remaining notes are on the crystal's structure and ground state.", "The ground state's bands, in r²SCAN+rVV10, touch or overlap only slightly, and that functional can close a real gap."]}, "run_times": {"this_property": ["Choice of a supercell: 3 s on 16 vCPUs (AMD EPYC).", "r²SCAN+rVV10 single point (8 atoms, 720 k-points): 41 s on 16 vCPUs (AMD EPYC).", "r²SCAN+rVV10 single point, 5 runs: from 35 s (8 atoms, 720 k-points) to 4.0 min (48 atoms, 120 k-points) on 16 vCPUs (AMD EPYC), summing to 13 min.", "r²SCAN+rVV10 relaxation in a fixed cell, 9 runs (48 atoms, 12 k-points): from 45 s (4 steps) to 2.2 min (12 steps) on 16 vCPUs (AMD EPYC), summing to 10 min.", "Together these used 6.3 vCPU-hours.", "Its runs, timed or not, include those on the perfect crystal, but not any shared ones behind its elements' energies and its competing phases."]}}